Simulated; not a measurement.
{"formula": "La2Au3Sn6", "space_group": "Cmcm", "property": "Mössbauer parameters", "of": {"nucleus": "119Sn"}, "method": {"name": "r²SCAN", "program": "dft", "known_error": "In our tests its isomer shifts missed 27 measured ones by 0.12 mm/s on average, and its splittings were typically a quarter off, and too large for tin(II)."}, "notes": ["The parameters are for atoms at rest. Velocities are for the γ ray of 23.87 keV. The splitting has the sign of eQVzz, for the excited level's tabulated quadrupole moment Q of −132 mb (Stone, IAEA, INDC(NDS)-0833, 2021). A site's number counts its element's sites in the structure's order.", "The isomer shift is against CaSnO₃ or SnO₂, from the density at the nucleus by a straight line that is fitted to the measured shifts of 27 sites. How well it ranks similar crystals hasn't been tested.", "Spin–orbit coupling is left out, which can move the gradients at and beside Au and Sn. In our tests it moved some heavy elements' by next to nothing, and Bi's in Bi₂Se₃ by over half.", "Where the asymmetry is near 1, the signs and Vzz's axis say little."], "values": {"sites": {"Sn1": {"isomer_shift_mm_per_s": 2.1, "quadrupole_splitting_mm_per_s": -0.95, "Vzz_1e21_V_per_m2": 11.5, "asymmetry": 0.06, "Vzz_axis": "along b"}, "Sn2": {"isomer_shift_mm_per_s": 1.75, "quadrupole_splitting_mm_per_s": 0.3, "Vzz_1e21_V_per_m2": -3.26, "asymmetry": 0.83, "Vzz_axis": "along a"}, "Sn3": {"isomer_shift_mm_per_s": 2.16, "quadrupole_splitting_mm_per_s": 0.73, "Vzz_1e21_V_per_m2": -8.77, "asymmetry": 0.05, "Vzz_axis": "at 57° to its shortest bond (to Au)"}}, "mean_isomer_shift_mm_per_s": 2.08}, "structure": {"cell": {"a": 6.577, "b": 26.308, "c": 6.543}, "sites": [["La", "4c", 0, 0.0944, 0.25], ["La", "4c", 0, 0.404, 0.25], ["Au", "4c", 0, 0.8489, 0.25], ["Au", "8e", 0.2786, 0, 0], ["Sn", "4c", 0, 0.5694, 0.25], ["Sn", "4c", 0, 0.9517, 0.25], ["Sn", "16h", 0.2264, 0.3043, 0.5237]], "relaxed_in": "r²SCAN", "starting_structure": "a guess, made by putting other elements into another crystal's structure, and relaxing or resizing it with learned potentials"}, "ground_state": {"method": "r²SCAN", "program": "dft", "energy_above_hull_meV_per_atom": 0, "magnetic_order": "none"}, "notes_on_the_results": {"notes": ["By Löwdin's projections, Sn1's valence shell holds 1.51 s and 2.95 p electrons, of which the p orbital along the axis of Vzz holds 0.91 electrons, and the two across it 1.02 each on average; Sn2's valence shell holds 1.48 s and 3.12 p electrons, of which the p orbital along the axis of Vzz holds 1.07 electrons, and the two across it 1.03 each on average; Sn3's valence shell holds 1.47 s and 2.64 p electrons, of which the p orbital along the axis of Vzz holds 0.94 electrons, and the two across it 0.85 each on average. These counts move charge from anions to cations, so they compare only between sites with like neighbours, and to about 0.03 electron. In our tests an imbalance of under 0.2 electron followed the gradient poorly. In a few test crystals an s electron was worth about +3.6 mm/s of shift, and a p electron −0.4."]}, "run_times": {"this_property": ["r²SCAN single point with electric field gradients, 2 runs (22 atoms): 27 s (160 k-points) and 41 s (360 k-points) on 16 vCPUs (AMD EPYC).", "r²SCAN single point (22 atoms, 160 k-points): 83 s on 16 vCPUs (Intel Xeon).", "Together these used 40 vCPU-minutes."]}}